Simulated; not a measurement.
{"material": "PbGeO₃/SrGeO₃ on LSAT(001)", "family": "junctions of perovskite oxides", "design": {"substrate": "LSAT", "face": "001", "first": "PbGeO3", "second": "SrGeO3"}, "method": "PAW at 520 eV. Each layer is relaxed in r²SCAN as a strained bulk crystal. Its band edges are those of a dielectric-dependent hybrid, which is PBE0 with its share of exact exchange set once to the inverse of the layer's electronic permittivity in r²SCAN. r²SCAN adds the shifts from a finer k-mesh and from spin–orbit coupling. The potentials at the atoms of an r²SCAN superlattice line up the two layers, whose middles are held while the interfaces relax, and the barriers are the mean of its two interfaces'.", "check_against_measurements": {"summary": "The barrier for holes was compared with five measured junctions (Schafranek et al., 2011; Treske et al., 2015; Baniecki et al., 2017; Kim et al., 2019; Hoffmann et al., 2026), which are too few for a verdict. Two of the five are photoemission values that their authors think 0.3 and 0.4 eV too small, and two more junctions were left out since laboratories disagree. Its mean error was 0.58 eV in a value, more than the measured values' mean size of 0.34 eV, and 0.43 eV in a change between two junctions, which beats predicting no change (0.73 eV) only through one of the five. Two barriers calculated as 1.1 eV were measured as 0.16 and 0.30 eV, and one calculated as −0.54 eV as 0.15 eV. HSE06, which hadn't been chosen beforehand, did better on the same five, with 0.37 eV in a value and 0.16 eV in a change. The barrier for electrons did worse than predicting no change, with a mean error of 1.2 eV on six junctions, whose values were derived from valence offsets and gaps, or from tunnelling fits that their authors call underestimates (Kim et al., 2017 and 2019; Cho et al., 2021). Alloys and the gaps are unchecked.", "properties": {"barrier for holes": {"bar": "missed, with too few cases, an error in a change of 0.43 eV, against a bar of 0.35 and 0.73 for predicting no change, and an error in a value of 0.58 eV, against a bar of 0.17", "least_change_taken_as_resolved": "0.75 eV"}}, "failed": {"barrier for electrons": "an error in a change of 0.83 eV, against a bar of 0.13 and 0.27 for predicting no change"}}, "no_result": "A layer has next to no gap in r²SCAN, so it has no permittivity to set the hybrid by.", "run_times": ["r²SCAN relaxation of a strained layer in the DFT code, 4 runs (20 atoms): 19 to 30 s each on 16 vCPUs (AMD EPYC).", "r²SCAN bands and permittivity of a strained layer in the DFT code, with no result: 12 s on 16 vCPUs (Intel Xeon).", "r²SCAN bands and permittivity of a strained layer in the DFT code (20 atoms): 57 s on 16 vCPUs (AMD EPYC).", "r²SCAN relaxation of the superlattice (120 atoms): 334 s on 16 vCPUs (Intel Xeon)."]}